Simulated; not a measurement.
{"formula": "PtSi3As2", "space_group": "P1", "property": "dielectric response", "method": {"name": "r²SCAN perturbation theory, at 0 K", "program": "dft"}, "notes": ["In our tests on crystals that have gaps under 1.5 eV and no Pb or Bi, the electronic permittivity was up to 40% off.", "The indices and the reflectance, at normal incidence, hold well below the gap and above the vibrations, and the polarisability is by Clausius and Mossotti's relation. A single permittivity is a mean over directions, and the single index and the reflectance follow from the mean electronic permittivity. The principal indices are listed lowest first, and the birefringence is their spread.", "Tensors have x along a and y in the plane of a and b, and a Born tensor is that of the atom at its site's listed position, with a row for each direction of the field. An element's sites are numbered in the structure's order.", "The listed frequencies are harmonic, at Γ and transverse, with each degenerate set given once. Stability away from Γ wasn't calculated.", "The static permittivity is for a cell that keeps its shape, so it leaves out any part from a piezoelectric strain.", "The values leave out spin–orbit coupling."], "caution": "Some of these results are doubtful; see the notes after them.", "values": {"static_permittivity": 20.7, "electronic_permittivity": 18.8, "ionic_permittivity": 1.87, "refractive_index": 4.34, "principal_refractive_indices": [4.16, 4.392, 4.455], "birefringence": 0.294, "reflectance_below_the_gap": 0.391, "electronic_polarisability_Å3_per_formula_unit": 22.8, "static_permittivity_tensor": [[20.0, -1.0, 0.3], [-1.0, 21.0, 0.1], [0.3, 0.1, 21.1]], "electronic_permittivity_tensor": [[17.8, -1.0, 0.2], [-1.0, 19.4, 0.1], [0.2, 0.1, 19.2]], "born_charges_e": [{"site": "Pt1", "mean": -2.71, "tensor": [[-3.25, -0.09, 0.48], [-0.01, -2.4, -0.12], [0.15, -0.12, -2.47]]}, {"site": "Pt2", "mean": -2.83, "tensor": [[-3.36, -0.21, -0.18], [0.02, -2.2, -0.08], [-0.09, 0.13, -2.94]]}, {"site": "Si1", "mean": 1.67, "tensor": [[1.66, 0.14, 0.3], [0.18, 1.89, -0.04], [0.26, -0.24, 1.47]]}, {"site": "Si2", "mean": 2.54, "tensor": [[2.54, -0.32, 0.31], [-0.56, 2.59, 0.02], [0.29, -0.03, 2.49]]}, {"site": "Si3", "mean": 1.45, "tensor": [[1.83, -0.2, -0.41], [-0.42, 1.27, -0.55], [-0.36, -0.41, 1.26]]}, {"site": "Si4", "mean": 1.5, "tensor": [[1.69, -0.18, -0.03], [-0.18, 1.14, 0.18], [-0.06, 0.15, 1.67]]}, {"site": "Si5", "mean": 0.89, "tensor": [[0.79, 0.44, 0.07], [0.29, 0.76, 0], [0.03, -0.12, 1.13]]}, {"site": "Si6", "mean": 1.98, "tensor": [[1.54, -0.11, -0.07], [0.16, 2.41, 0.19], [-0.03, 0.34, 2.0]]}, {"site": "As1", "mean": -0.94, "tensor": [[-0.65, -0.09, -0.24], [0.23, -1.04, 0.14], [-0.31, 0.3, -1.15]]}, {"site": "As2", "mean": -1.19, "tensor": [[-0.73, -0.08, -0.04], [0.14, -1.79, 0.14], [0.23, 0.07, -1.05]]}, {"site": "As3", "mean": -1.42, "tensor": [[-1.13, 0.46, -0.25], [-0.03, -1.42, 0.11], [-0.15, 0.43, -1.72]]}, {"site": "As4", "mean": -0.95, "tensor": [[-0.93, 0.25, 0.05], [0.19, -1.21, 0.01], [0.04, -0.5, -0.7]]}], "infrared_active_frequencies_cm-1": [103, 116, 123, 135, 142, 143, 151, 154, 172, 179, 181, 190, 196, 209, 219, 240, 263, 314, 329, 341, 347, 350, 355, 366, 374, 383, 389, 398, 403, 419, 428, 432, 462], "permittivity_that_each_adds": [0.0, 0.01, 0.0, 0.09, 0.04, 0.03, 0.14, 0.01, 0.02, 0.01, 0.01, 0.02, 0.03, 0.03, 0.05, 0.2, 0.12, 0.04, 0.11, 0.01, 0.14, 0.11, 0.1, 0.06, 0.01, 0.05, 0.02, 0.09, 0.11, 0.02, 0.03, 0.12, 0.06], "other_optical_frequencies_cm-1": [], "highest_polar_longitudinal_frequency_cm-1": 465}, "structure": {"cell": {"a": 4.981, "b": 5.672, "c": 8.334, "alpha": 91.86, "beta": 93.25, "gamma": 108.06}, "sites": [["Pt", "1a", 0, 0, 0], ["Pt", "1a", 0.1417, 0.277, 0.428], ["Si", "1a", 0.1945, 0.7468, 0.8361], ["Si", "1a", 0.3239, 0.0518, 0.2341], ["Si", "1a", 0.4845, 0.312, 0.6563], ["Si", "1a", 0.7251, 0.6182, 0.102], ["Si", "1a", 0.8125, 0.2491, 0.1872], ["Si", "1a", 0.8188, 0.9044, 0.5021], ["As", "1a", 0.3373, 0.4081, 0.9124], ["As", "1a", 0.4394, 0.6853, 0.3144], ["As", "1a", 0.6402, 0.9866, 0.7515], ["As", "1a", 0.9402, 0.5613, 0.5942]], "relaxed_in": "r²SCAN", "starting_structure": "a calculated one from the Alexandria database"}, "ground_state": {"method": "r²SCAN", "program": "dft", "energy_above_hull_meV_per_atom": 0, "magnetic_order": "none"}, "notes_on_the_results": {"notes": ["The k-mesh may be coarse for the vibrations. It wasn't refined further, since a small error in their forces would change the static permittivity by under 4%.", "The least direct gap is only 0.97 eV in r²SCAN, whose gaps are usually too narrow, so the electronic permittivity and the figures that grow with it may be too large. In our tests r²SCAN's ε∞ was 7% above measurement in GaAs, but 29% in Cu₂O, whose band edge has d states.", "Of the 1.87 that the ions add to the mean permittivity, 0.20 comes from the vibration at 240 cm⁻¹ (kinetic energy 69% Si and 23% As). The lowest vibration that adds 0.1 or more is at 151 cm⁻¹ (72% As, 16% Si and 12% Pt), and adds 0.14. The polar vibrations' mean frequency, weighted by what each adds and taken over inverse squares, is 243 cm⁻¹.", "The lowest optical vibration's kinetic energy is 73% Pt and 19% As, and the highest one's 96% Si.", "The remaining notes are on the crystal's structure and ground state.", "At its size, the gap in r²SCAN is typically 20 to 40% too narrow, by our tests, and can be under half the real one."], "on_the_method": {"known_error": "In our tests against measurements, in r²SCAN, electronic permittivities over 5, in transition metals' compounds, were typically 16% too high (12 crystals), and static ones from 20 to 40 were 16% off (20, mostly measured at room temperature)."}}, "run_times": {"this_property": ["r²SCAN DFPT Γ-point phonons, permittivity and Born charges with their ground state (12 atoms, 120 k-points, further k-points of its own for the field's response): 4.0 min on 16 vCPUs (AMD EPYC)."]}}